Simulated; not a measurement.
{"formula": "Sc4Ni3Ru", "space_group": "P4/mmm", "property": "Bader charges", "method": {"name": "r²SCAN, with Bader's analysis of the density", "program": "our DFT code", "known_error": "In our tests on over 100 crystals, our DFT code's and VASP's mean charges of an element differed by 0.01 e in the median, and by about 0.3 e at most, in perchlorates, where our DFT code's match a calculation with all the electrons."}, "notes": ["Sites are numbered by element in the order of the structure's list, and are given only where an element's atoms differ by 0.05 e or more.", "A Bader charge is not an oxidation state: in a salt it's usually smaller, and in an alloy it also counts how the atoms share the space.", "Our own script averages the atoms' charges, and gives any maximum of the density on a bond between two like atoms of a non-metal or metalloid to those atoms.", "Electrons between the atoms, as in an electride, count as an atom's unless the density has a maximum there."], "structure": {"cell": {"a": 3.178, "c": 12.494}, "sites": [["Sc", "2g", 0, 0, 0.1241], ["Sc", "2g", 0, 0, 0.3753], ["Ni", "1c", 0.5, 0.5, 0], ["Ni", "2h", 0.5, 0.5, 0.2463], ["Ru", "1d", 0.5, 0.5, 0.5]], "relaxed_in": "r²SCAN", "starting_structure": "a calculated one from the Alexandria database"}, "values": {"mean_charges_e": {"Sc": 1.48, "Ni": -1.42, "Ru": -1.66}, "charges_of_unlike_sites_e": {"Ni1": -1.46, "Ni2": -1.4}, "mean_basin_volumes_Å3": {"Sc": 10.6, "Ni": 20.3, "Ru": 22.9}}, "ground_state": {"method": "r²SCAN", "program": "our DFT code", "energy_above_hull_meV_per_atom": 6, "magnetic_order": "none"}, "run_times": {"this_property": ["Our DFT code, r²SCAN single point with Bader charges (8 atoms, 676 k-points): 20 s on 4 vCPUs (AMD EPYC)."]}}